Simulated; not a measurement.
{"formula": "Ba2Sr3CaMg2Si4O16", "space_group": "P3m1", "property": "piezoelectric response", "method": {"name": "r²SCAN, from the Berry phases and stresses of strained cells, the Born charges and the vibrations at Γ, at 0 K", "program": "dft", "known_error": "In our tests of r²SCAN on three crystals like wurtzite, d₃₃ was 2 to 20% from the measured one, and a soft crystal's coefficients, or those whose electrons' and atoms' parts largely cancel, can be much further off."}, "notes": ["But for a few atoms, the crystal's cell is nearly 2 copies of a smaller one. The smaller cell's bands and phonon branches are folded into this one's zone, so a gap may be direct, or a state or mode lie at Γ, only by that folding.", "The remaining notes are on the crystal's structure and ground state.", "The gap in r²SCAN is typically 20 to 30% too narrow, by our tests."], "structure": {"cell": {"a": 5.48, "c": 13.924}, "sites": [["Ba", "1a", 0, 0, 0], ["Ba", "1a", 0, 0, 0.4973], ["Sr", "1b", "1/3", "2/3", 0.1703], ["Sr", "1b", "1/3", "2/3", 0.6682], ["Sr", "1c", "2/3", "1/3", 0.8289], ["Ca", "1c", "2/3", "1/3", 0.3314], ["Mg", "1a", 0, 0, 0.2506], ["Mg", "1a", 0, 0, 0.7471], ["Si", "1b", "1/3", "2/3", 0.3853], ["Si", "1b", "1/3", "2/3", 0.8843], ["Si", "1c", "2/3", "1/3", 0.1157], ["Si", "1c", "2/3", "1/3", 0.6093], ["O", "1b", "1/3", "2/3", 0.5], ["O", "1b", "1/3", "2/3", 0.9991], ["O", "1c", "2/3", "1/3", 0.0006], ["O", "1c", "2/3", "1/3", 0.4935], ["O", "3d", 0.175, 0.825, 0.3382], ["O", "3d", 0.1748, 0.8252, 0.8369], ["O", "3d", 0.8248, 0.1752, 0.163], ["O", "3d", 0.8248, 0.1752, 0.6573]], "relaxed_in": "r²SCAN", "starting_structure": "a calculated one from the Materials Project"}, "values": {"largest_longitudinal_e_C_per_m2": null, "largest_longitudinal_d_pC_per_N": null, "largest_shear_d_pC_per_N": null, "size_of_hydrostatic_d_pC_per_N": null, "largest_longitudinal_g_mV_m_per_N": null, "largest_thickness_coupling_k2_percent": null, "largest_shear_thickness_coupling_k2_percent": null, "largest_clamped_film_e31f_C_per_m2": null, "largest_harvesting_figure_GPa": null, "e_C_per_m2": null, "d_pC_per_N": null}, "ground_state": {"method": "r²SCAN", "program": "dft", "energy_above_hull_meV_per_atom": 7, "magnetic_order": "none"}, "notes_on_the_results": {"notes": ["No reliable coefficients were found. A vibration at Γ is imaginary, at 136i cm⁻¹, so in r²SCAN the crystal would distort, unless zero-point motion or heat holds it. The response to a strain is given only at a minimum. That vibration's kinetic energy is 100% O. Moving the atoms along the vibration at 136i cm⁻¹ would lower the space group to P3."]}, "run_times": {"this_property": ["r²SCAN DFPT Γ-point phonons, permittivity and Born charges with their ground state (28 atoms, 36 k-points, further k-points of its own for the field's response): 1.8 min on 16 vCPUs (Intel Xeon)."]}}